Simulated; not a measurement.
{"formula": "CuMg3O4", "space_group": "Cmmm", "property": "vacancy", "of": {"defect": "Mg vacancy", "site": ["Mg", "2b", 0.5, 0, 0], "charge": 0}, "method": {"name": "r²SCAN supercell, relaxed in a fixed cell", "program": "dft", "known_error": "In 25 pure metals the vacancy's energy was 0.3 eV from the measured one on average and up to 1.1 eV off, and five vacancies other than O's in compounds with a gap were 0.2 to 1.1 eV too low; no alloy or metallic compound was checked, and of magnetic compounds only two oxides, whose O vacancies were 0.3 and 0.9 eV too high."}, "notes": ["It is in an antiferromagnetic supercell of 96 atoms that repeats every 10.2 Å.", "In the compound the chemical potential of Mg is at most its element's, and wherever it is lower, the vacancy costs less by as much.", "Only the neutral defect was calculated, though in a crystal with a gap a charged one may cost less.", "An element's sites are numbered in the order in which the structure lists them.", "The remaining notes are on the crystal's structure and ground state.", "r²SCAN can choose the wrong magnetic order, or give one to a crystal that really has none."], "caution": "Some of these results are doubtful; see the notes after them.", "values": {"formation_energy_with_its_atom_put_in_its_element_eV": 4.8, "the_same_with_no_atom_moved_eV": 6.85, "element_as": "hcp Mg (space group P6_3/mmc)", "change_of_net_moment_muB": null}, "structure": {"cell": {"a": 6.068, "b": 8.168, "c": 3.023}, "sites": [["Cu", "2a", 0, 0, 0], ["Mg", "2b", 0.5, 0, 0], ["Mg", "4f", 0.25, 0.25, 0.5], ["O", "4h", 0.267, 0, 0.5], ["O", "4i", 0, 0.2416, 0]], "relaxed_in": "r²SCAN", "starting_structure": "a calculated one from the Alexandria database"}, "ground_state": {"method": "r²SCAN", "program": "dft", "energy_above_hull_meV_per_atom": 64, "magnetic_order": "antiferromagnetic"}, "notes_on_the_results": {"notes": ["Of the sites that DFT relaxed, the cheapest is Mg1.", "Relaxing moves the nearest atoms: 6 O by 0.07 to 0.27 Å outwards.", "It has a net moment of 0.50 μB. This cell's electrons don't divide between the spins in whole numbers, as a lone defect's would, so its moment is unsure. The crystal's gap in r²SCAN is 0.42 eV, and the vacancy leaves 2.0 holes in the valence band or near it. Electrons or holes crowd the band of so small a cell, and an estimate of that, 0.41 eV, has been taken off the energy. Even so, the vacancy's energy can lie 0.5 eV from a lone one's.", "Many real oxides, nitrides and halides trap a hole on one or two anions beside a cation's vacancy, and a functional without exact exchange tends to spread it. So such a vacancy's empty levels may lie much deeper in the gap, and nothing here shows that it is a shallow acceptor.", "A learned potential (PET-OMat) gave DFT its first guesses, and found no other low minimum by pushing the atoms around this vacancy. Seven further starting structures for DFT had a new bond between two of the vacancy's anions. Those gave no clearly lower form. Also relaxed: Mg2, 0.63 eV higher (its largest move is O's 0.15 Å).", "The remaining notes are on the crystal's structure and ground state.", "Another structure of this formula, one from the Materials Project in space group Pm-3m, lies 33 meV per atom below the crystal.", "Without a U, the gap in r²SCAN of a compound with moments on an open d shell can be several times too narrow."]}, "run_times": {"this_property": ["The learned potential PET-OMat, relaxations of a supercell with a vacancy (95 atoms, 2 defect positions): 36 s on 16 vCPUs (AMD EPYC).", "r²SCAN relaxation in a fixed cell, 10 runs (16 k-points, spin-polarised): from 65 s (96 atoms, 5 steps) to 13 min (95 atoms, 14 steps) on 16 vCPUs (Intel Xeon), summing to 60 min.", "r²SCAN single point, 13 runs (spin-polarised): from 14 s (16 atoms, 270 k-points) to 3.9 min (95 atoms, 16 k-points) on 16 vCPUs, summing to 23 min.", "r²SCAN single point (16 atoms, 96 k-points, spin-polarised): 18 s on 4 vCPUs (Intel Xeon).", "Together these used 22 vCPU-hours.", "Its runs, timed or not, include those on the perfect crystal, but not any shared ones behind its element's energy."]}}